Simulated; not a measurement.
{"film": "amorphous InGaZnO₄ of low density (5.53 g/cm³)", "defect": "one added H", "method": "Plane-wave PAW DFT in VASP 6.6.1, with the potentials In_d, Ga_d_GW, Zn, O and H, at 450 eV, in a periodic amorphous cell of about 72 metal atoms, made self-consistent at the one k-point (¼, ¼, ¼). Each run begins with a rough one in PBEsol, which in a charged cell gives a BRMIX warning, as it starts from neutral atoms. Every run is a single point at a structure that r²SCAN relaxed in our DFT code, in a cell that a learned potential had quenched. A defect's structure is a minimum from a search about one site. It needn't be the lowest there, nor its charge the stable one. The cell has one defect for about 100 O, and a uniform background cancels any charge. Its O are matched to the perfect film's by the least movement, which also names any vacant site, and a distance from the defect is from the nearest of that site and its H. r²SCAN and LAK are meta-GGAs, and HSE06 is a screened hybrid. A shift is a core electron's binding energy, as XPS sees it, less its element's mean in the perfect cell. An initial-state shift has no hole, and is that of the depth of r²SCAN's 1s level, for the metals too. A shift with the hole comes from the cost in total energy of taking an electron from one atom's O 1s, In 3d, Ga 2p or Zn 2p shell and out of the cell, while the valence electrons relax, without spin, and the atoms and the other core electrons are held. That cost less the 1s level's depth is set against its mean over eight O, or two atoms of that metal, drawn at random from the perfect cell, and the difference is added to the initial-state shift. A defect's cell is aligned with the perfect one on the levels of the half of the atoms that lie furthest from the defect. The atoms described are any hydroxyl's O, the nearest metal to any H on metal and, where electrons are trapped, the nearby metal or pair of metals whose spheres gain most s electrons in r²SCAN. Beside an H, those must also match the metals that hold the electrons in our DFT code. If that leaves no O or no metal, the most changed one is added, which is that within 4 Å whose 1s level the defect moves most, up or down. In, Ga and Zn count as bonded to O within 2.65, 2.35 and 2.5 Å, and to H within 2.45, 2.2 and 2.25, and H to O within 1.3.", "film's_making": "The film is modelled by 8 cubic, periodic and stoichiometric cells of 168 atoms, with no surface and no hydrogen of their own. A learned potential cooled each from a melt, at 10 K/ps from 1,900 to 700 K, in a swollen box that it then released, which left it less dense, with wider voids. r²SCAN relaxed the cells to zero pressure, though a cube keeps a shear stress of about 1 GPa, and aged them: it put a vacancy (neutral, and +2) or a proton at each O, or a hydride beside each metal atom, relaxed, undid that and relaxed again, and kept any form that was over 0.04 eV lower with no O–O or metal–metal bond. A wider search can still find lower ones. A sputtered or ALD film isn't made so, and its structure may differ.", "known_errors": "An initial-state shift can have the wrong sign beside a defect: in our first 450 or so defects, r²SCAN's hole added 0.4 to 1.0 eV at a hydroxyl, and took 0.3 to 1.0 eV from a metal with trapped electrons, 0.2 ± 0.1 from a hydride's metal and 0.1 ± 0.2 from an O beside a vacancy. Beside a charged defect that was alone, with no free carriers, the shifts would be roughly 0.2 eV higher for each positive charge and lower for each negative one, which can be 100% of them, and that isn't added. The few drawn atoms leave the zero of the shifts with a hole unsure by about 0.04 eV, or 8% of a shift of 0.5 eV. In five defects' cells, a cutoff of 600 eV or four k-points moved r²SCAN's shifts by at most 0.01 eV, or 2% of their mean size. Between gases, such shifts were within about 5% of those of PySCF with all electrons, though each metal had only two or three gases. No larger cell was tried, and no second code has repeated a film.", "lab_check": "Against hydroxyls' measured O 1s shifts in eight crystalline hydroxides and oxyhydroxides, r²SCAN's were 14% (0.16 eV) off on average, mostly too small, which passes our bar of 25%. LAK's and HSE06's were 12% off. In amorphous InGaZnO₄, ZnGa₂O₄ and ZnAl₂O₄, seven separations of O 1s from a metal's line, less the same in that metal's own oxide, were 92% (0.23 eV) off in r²SCAN, which misses that bar, though the sources themselves scatter by 0.1 to 0.3 eV. The shifts of metal–metal bonds in GaSe and InSe had the right sign and were 33% too small, but are too few for a test. No shift at a vacancy or a hydride was checked.", "series": "XPS shifts: added H atoms in amorphous InGaZnO₄ of low density (5.53 g/cm³)", "cell": {"name": "cell 1, site 110", "atoms_with_no_defect": "In24 Ga24 Zn24 O96", "side_Å": 13.11, "film's_density_g/cm³": 5.53}, "charge": "−1", "hydrogen_is": "H on metal", "atoms_within_4_Å_of_the_defect_or_described_below,_by_their_numbers_in_this_cell,_xyz_in_Å": "H 168: 0.00 0.00 0.00; In 21: -0.32 -1.77 0.65; In 10: 1.92 0.31 -0.52; Zn 70: -0.80 1.78 0.99; O 88: 1.15 2.06 0.51; O 73: 1.78 -1.81 0.10; O 110: -2.13 1.51 -0.32; O 160: -2.30 -1.15 1.11; O 116: -0.54 -2.39 -1.47; O 78: 1.52 -0.03 -2.53; O 131: 0.95 -1.32 2.52; O 113: -1.07 0.93 2.78; Ga 46: -1.88 1.57 -2.11; O 133: -0.22 2.34 -2.32; Zn 53: -3.34 -0.03 -0.02; Zn 66: 2.21 1.52 2.17; O 165: 3.28 0.06 1.23; Zn 56: 0.67 3.32 -0.92; O 97: -2.01 -0.14 -2.87; Zn 52: -2.33 -1.93 -2.01; Ga 32: 2.73 -1.65 1.80; Ga 33: -2.57 -0.23 2.67; Ga 36: 0.16 -0.24 3.76; Ga 41: 0.83 1.39 -3.47; In 1: 1.15 -2.04 -3.12", "about_this_form": ["This form came from a search for H on metal, which usually isn't the lowest at this charge: in r²SCAN a hydroxyl beside a metal–metal bond is often lower."], "atoms": [{"line": "O 1s of atom 73", "is": "the most changed O within 4 Å", "neighbours_(and_how_many_O_each_metal_has)": "Ga at 1.96 Å (5 O), Zn at 1.96 Å (4 O), In at 2.17 Å (5 O), In at 2.22 Å (5 O)", "from_the_defect_Å": 2.54, "in_the_perfect_film": "Zn at 2.03 Å (4 O), Ga at 2.05 Å (5 O), In at 2.13 Å (5 O), In at 2.18 Å (5 O)", "moved_from_there_Å": 0.2, "initial-state_shift_in_r²SCAN_eV": -0.12, "of_which_the_change_from_the_perfect_film_eV": -0.54, "shift_with_the_hole_eV": {"r²SCAN": -0.1, "LAK": -0.1, "HSE06": -0.1}}, {"line": "In 3d of atom 21", "is": "the nearest metal to an H on metal", "neighbours": "O at 2.11, 2.12, 2.17, 2.21 and 2.31 Å; H at 1.91 Å; nearest metal Ga at 3.27 Å", "from_the_defect_Å": 1.92, "in_the_perfect_film": "O at 2.06, 2.07, 2.13, 2.17 and 2.26 Å; nearest metal Zn at 3.23 Å", "moved_from_there_Å": 0.12, "initial-state_shift_in_r²SCAN_eV": -0.27, "of_which_the_change_from_the_perfect_film_eV": -0.43, "shift_with_the_hole_eV": {"r²SCAN": -0.36, "LAK": -0.36, "HSE06": -0.4}}], "other_atoms_within_4_Å": {"columns": "the atom (and its neighbours), its distance from the defect in Å, its initial-state shift in r²SCAN, and the change in that from the perfect film, in eV", "rows": ["In 10 (5 O and 1 H, was 5 O) 2.02 0.77 -0.12", "Zn 70 (4 O and 1 H, was 4 O) 2.18 0.21 -0.08", "O 88 (InZn3) 2.42 0.42 -0.35", "O 110 (GaZn2) 2.63 -0.38 -0.09", "O 160 (InGaZn) 2.80 -0.38 -0.34", "O 116 (In2Zn2) 2.86 -0.04 -0.22", "O 78 (In2Ga) 2.95 0.63 -0.18", "O 131 (InGa2) 3.00 -0.07 -0.36", "O 113 (InGa2Zn) 3.12 0.30 -0.09", "Ga 46 (4 O) 3.23 0.03 0.02", "O 133 (Ga2Zn) 3.31 0.46 0.06", "Zn 53 (4 O) 3.34 -0.26 -0.05", "Zn 66 (4 O) 3.45 0.02 -0.06", "O 165 (InGa2Zn) 3.50 0.72 -0.03", "Zn 56 (4 O) 3.51 0.25 -0.15", "O 97 (Ga2Zn) 3.51 0.40 -0.03", "Zn 52 (4 O) 3.62 0.33 -0.01", "Ga 32 (5 O) 3.67 0.29 -0.16", "Ga 33 (4 O) 3.72 -0.07 -0.16", "Ga 36 (5 O) 3.77 0.32 -0.11", "Ga 41 (4 O) 3.83 0.28 0.03", "In 1 (5 O) 3.90 0.09 -0.10"]}, "initial-state_shifts_in_r²SCAN_of_the_cell's_96_O": {"mean_change_from_the_perfect_film_of_the_11_within_4_Å_eV": -0.2, "greatest_eV": {"here": 1.18, "at_the_same_sites_in_the_perfect_film": 1.17}, "number_over_+0.8_eV": {"here": 1, "at_the_same_sites_in_the_perfect_film": 2}}, "rough_addition_to_the_shifts_beside_the_defect_if_it_were_alone,_with_no_background_or_free_carriers,_as_a_point_charge_in_the_film's_calculated_static_permittivity_eV": -0.23, "mean_seconds_for_one_hole_on_16_vCPUs,_with_the_last_two_starting_from_r²SCAN's_orbitals": {"the start in PBEsol": 208, "r²SCAN": 319, "LAK": 388, "HSE06": 1970}, "run_times": ["r²SCAN ground state, with core levels and field gradients, in VASP, 2 runs (168 to 169 atoms): 865 to 1,008 s each on 16 vCPUs (AMD EPYC).", "single points with a core hole in r²SCAN, then LAK, then HSE06, in VASP, 2 runs (169 atoms): 2,328 to 3,446 s each on 16 vCPUs (Intel Xeon).", "LAK ground state, with core levels and field gradients, in VASP (169 atoms): 1,086 s on 16 vCPUs (Intel Xeon).", "HSE06 ground state, with core levels and field gradients, in VASP (169 atoms): 3,445 s on 16 vCPUs (Intel Xeon)."]}